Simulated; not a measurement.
{"material": "amorphous In₀.₅Y₀.₅O₁.₂₉N₀.₁₄ on GaN", "family": "amorphous insulators on GaN and silicon carbide", "design": {"channel": "GaN", "host": "In", "guest": "Y", "share": 0.5, "nitrogen": 0.1}, "what": "one cell of amorphous In₀.₅Y₀.₅O₁.₂₉N₀.₁₄", "formula": "In22Y22N6O57", "method": "Quenched from the melt with the learned potential PET-MAD, which also gave the vibrations, and relaxed with its cell in r²SCAN (our DFT code). The gap with vibrations is from one snapshot, so its difference from the gap at rest is noisy. A gap is at Γ. It passes over one filled level for every 20 anions, and up to as many empty ones that are spread over fewer than ten atoms. The optical permittivity is from r²SCAN in VASP.", "check_against_measurements": {"summary": "Barriers for holes were compared with 18 photoemission values from three groups, mostly of simple oxides on GaN. A change of insulator within one group's values was 0.63 eV off, against 1.03 eV for predicting no change, but among the metal oxides alone it was hardly better than predicting no change. Barriers for electrons failed the same check (1.6 eV off, no better than no change), and oxynitrides, the interface's own dipole and the other properties are unchecked.", "properties": {"barrier for holes": {"bar": "missed, with an error in a change of 0.63 eV, where 0.5 was allowed and predicting no change gives 1.03", "least_change_taken_as_resolved": "0.65 eV"}}, "failed": {"barrier for electrons": "an error in a change of 1.63 eV, against a bar of 0.50 and 1.60 for predicting no change"}}, "known_limit": "Against 12 measured cases on GaN and SiC, ten of this method's conduction edges were within about 0.8 eV, as often high as low. MgO's was about 3 eV too low, and that of an oxide of Al and Ti 1.5 eV too high. So a change in the barrier for electrons between insulators was no better than predicting none.", "caveats": ["By our own rule, a cell is partly crystallised if its cations' strongest Bragg peak is over half a perfect crystal's. Glassy ones have 0.15 to 0.4 of it, and some lie between.", "The hybrid's gaps of these glasses can miss those of real films by about 2 eV either way. Silica's is 9.9 eV against a measured 8.9 (Afanas'ev and Stesmans, 2000), and MgO's barriers on GaN are 2.3 eV for holes and 0.1 for electrons, against a measured 1.2 and 2.8 (Supardan and colleagues, 2019)."], "quench_ps": 14.7, "partly_crystallised": true, "density_g_cm3": 5.799, "optical_permittivity_zz": 4.296, "gap_ev": {"r2scan": 2.03, "hse06": 2.888, "dielectric_dependent_pbe0": 3.469, "dielectric_dependent_pbe0_with_vibrations": 3.293}, "cations": {"In": {"anions_around": 5.045, "median_bond_angstrom": 2.153}, "Y": {"anions_around": 6.318, "median_bond_angstrom": 2.3}}, "largest_force_left_ev_angstrom": 0.045, "structure_from_learned_potential": {"lattice_angstrom": [[11.625, 0.0, 0.0], [0.0, 11.625, 0.0], [0.0, 0.0, 11.625]], "sites_fractional": [["O", 0.0277, 0.1198, 0.533], ["O", 0.2355, 0.9453, 0.9197], ["O", 0.3851, 0.8409, 0.2594], ["Y", 0.4399, 0.1999, 0.0882], ["O", 0.2099, 0.7484, 0.4346], ["O", 0.8444, 0.1238, 0.2094], ["Y", 0.5524, 0.7541, 0.2995], ["Y", 0.3625, 0.8426, 0.0553], ["In", 0.4274, 0.0113, 0.3024], ["O", 0.462, 0.1334, 0.6754], ["In", 0.4978, 0.5678, 0.0295], ["O", 0.8732, 0.705, 0.4304], ["N", 0.5085, 0.4004, 0.1092], ["Y", 0.4546, 0.2916, 0.7829], ["Y", 0.9932, 0.0993, 0.3293], ["O", 0.8768, 0.4872, 0.2159], ["In", 0.9407, 0.4549, 0.6462], ["Y", 0.4615, 0.2184, 0.5039], ["O", 0.6318, 0.9467, 0.2414], ["O", 0.5416, 0.7239, 0.1034], ["In", 0.1251, 0.8977, 0.7749], ["In", 0.204, 0.0783, 0.5213], ["In", 0.2693, 0.582, 0.39], ["O", 0.0124, 0.8942, 0.3567], ["O", 0.4295, 0.195, 0.2968], ["O", 0.3258, 0.9557, 0.4703], ["In", 0.9336, 0.1741, 0.0564], ["O", 0.8692, 0.4527, 0.4672], ["O", 0.4861, 0.856, 0.663], ["N", 0.8395, 0.3137, 0.9998], ["In", 0.4894, 0.5398, 0.5483], ["O", 0.0754, 0.2091, 0.9071], ["O", 0.7866, 0.356, 0.6891], ["O", 0.6618, 0.5714, 0.6176], ["Y", 0.6837, 0.1267, 0.311], ["O", 0.6628, 0.811, 0.4544], ["In", 0.1278, 0.3959, 0.8762], ["N", 0.513, 0.3703, 0.6095], ["O", 0.7294, 0.7082, 0.2429], ["In", 0.5201, 0.3996, 0.2896], ["O", 0.379, 0.1607, 0.9087], ["O", 0.8903, 0.4957, 0.8374], ["O", 0.6258, 0.286, 0.3929], ["Y", 0.246, 0.266, 0.2985], ["In", 0.8915, 0.0064, 0.5837], ["In", 0.6705, 0.341, 0.0514], ["In", 0.7933, 0.2436, 0.833], ["O", 0.3607, 0.0261, 0.1264], ["O", 0.7578, 0.6963, 0.8017], ["O", 0.2587, 0.7898, 0.7153], ["Y", 0.6972, 0.5121, 0.8082], ["O", 0.0579, 0.2759, 0.3077], ["In", 0.7847, 0.5709, 0.3404], ["Y", 0.1938, 0.8847, 0.3014], ["O", 0.1942, 0.0574, 0.7052], ["O", 0.3265, 0.6438, 0.0062], ["O", 0.0542, 0.0531, 0.1174], ["Y", 0.0185, 0.4482, 0.3324], ["N", 0.0812, 0.3579, 0.6999], ["O", 0.6245, 0.1636, 0.1217], ["O", 0.5139, 0.6097, 0.8467], ["O", 0.1246, 0.5111, 0.4867], ["Y", 0.9579, 0.6719, 0.833], ["In", 0.2294, 0.4088, 0.6055], ["O", 0.7023, 0.5364, 0.0051], ["O", 0.2701, 0.25, 0.5128], ["O", 0.162, 0.8075, 0.127], ["O", 0.8037, 0.087, 0.9489], ["Y", 0.8197, 0.8608, 0.3249], ["O", 0.1592, 0.556, 0.2512], ["In", 0.7116, 0.0023, 0.0826], ["Y", 0.2057, 0.1107, 0.0104], ["O", 0.4642, 0.8915, 0.9079], ["O", 0.8502, 0.879, 0.1347], ["Y", 0.0403, 0.7307, 0.5083], ["O", 0.3007, 0.4121, 0.803], ["N", 0.748, 0.9135, 0.6708], ["O", 0.9434, 0.6356, 0.644], ["Y", 0.5855, 0.7907, 0.8192], ["Y", 0.6952, 0.3929, 0.5315], ["O", 0.1913, 0.0771, 0.3339], ["O", 0.6149, 0.526, 0.3824], ["In", 0.8263, 0.9492, 0.8336], ["O", 0.2641, 0.2535, 0.118], ["Y", 0.376, 0.0032, 0.7901], ["O", 0.55, 0.0561, 0.4393], ["O", 0.6998, 0.8734, 0.9521], ["O", 0.3628, 0.4269, 0.3723], ["O", 0.9419, 0.6629, 0.0297], ["O", 0.8875, 0.1177, 0.7355], ["In", 0.6063, 0.9484, 0.5638], ["In", 0.0566, 0.1804, 0.7211], ["Y", 0.1469, 0.6151, 0.0718], ["In", 0.346, 0.7947, 0.5559], ["O", 0.8171, 0.0371, 0.4222], ["In", 0.0127, 0.8821, 0.057], ["O", 0.0784, 0.4403, 0.039], ["Y", 0.7699, 0.7219, 0.5988], ["O", 0.0144, 0.8748, 0.6226], ["O", 0.6231, 0.3221, 0.8691], ["O", 0.1327, 0.5978, 0.8648], ["Y", 0.3094, 0.6151, 0.8067], ["In", 0.9006, 0.481, 0.0317], ["O", 0.322, 0.5695, 0.615], ["Y", 0.7502, 0.7199, 0.0596], ["N", 0.9816, 0.8683, 0.8799], ["O", 0.4328, 0.6751, 0.441]]}, "structure_after_r2scan": {"lattice_angstrom": [[11.751, 0.071, -0.07], [0.071, 11.616, 0.003], [-0.07, 0.003, 11.494]], "sites_fractional": [["O", 0.0281, 0.1189, 0.5334], ["O", 0.2389, 0.9426, 0.9191], ["O", 0.3893, 0.8384, 0.2612], ["Y", 0.4373, 0.2008, 0.0897], ["O", 0.2101, 0.7506, 0.4352], ["O", 0.8438, 0.1235, 0.2085], ["Y", 0.5533, 0.7447, 0.3024], ["Y", 0.3655, 0.8399, 0.0557], ["In", 0.4375, 0.0083, 0.3013], ["O", 0.4603, 0.136, 0.6752], ["In", 0.4987, 0.5671, 0.0271], ["O", 0.8748, 0.7069, 0.4291], ["N", 0.5087, 0.3995, 0.1068], ["Y", 0.4555, 0.292, 0.7839], ["Y", 0.993, 0.0991, 0.3291], ["O", 0.8758, 0.4857, 0.2156], ["In", 0.9384, 0.4546, 0.6489], ["Y", 0.4601, 0.2222, 0.5025], ["O", 0.6296, 0.9516, 0.2411], ["O", 0.541, 0.723, 0.1016], ["In", 0.128, 0.8952, 0.7759], ["In", 0.205, 0.0815, 0.5213], ["In", 0.2681, 0.5809, 0.3977], ["O", 0.0134, 0.896, 0.3499], ["O", 0.4253, 0.1939, 0.2974], ["O", 0.3281, 0.9599, 0.4669], ["In", 0.9337, 0.1728, 0.0556], ["O", 0.8662, 0.4549, 0.4674], ["O", 0.4872, 0.862, 0.662], ["N", 0.8388, 0.3136, 1.0], ["In", 0.4872, 0.5402, 0.5554], ["O", 0.0757, 0.2063, 0.9085], ["O", 0.7866, 0.3554, 0.6875], ["O", 0.6613, 0.5736, 0.6176], ["Y", 0.6857, 0.1298, 0.3117], ["O", 0.6624, 0.8102, 0.4528], ["In", 0.1297, 0.3912, 0.8791], ["N", 0.5165, 0.3717, 0.611], ["O", 0.73, 0.711, 0.2409], ["In", 0.5171, 0.4047, 0.2883], ["O", 0.3788, 0.1605, 0.909], ["O", 0.8894, 0.4959, 0.8372], ["O", 0.6243, 0.2905, 0.3893], ["Y", 0.2434, 0.2668, 0.2971], ["In", 0.8951, 0.0039, 0.5844], ["In", 0.6712, 0.3399, 0.0522], ["In", 0.7927, 0.2422, 0.832], ["O", 0.3594, 0.0248, 0.1276], ["O", 0.7567, 0.6959, 0.806], ["O", 0.261, 0.7867, 0.7134], ["Y", 0.6971, 0.5111, 0.8081], ["O", 0.0568, 0.2771, 0.308], ["In", 0.7843, 0.5724, 0.3384], ["Y", 0.1963, 0.8885, 0.3014], ["O", 0.1954, 0.056, 0.7054], ["O", 0.3267, 0.6423, 0.0058], ["O", 0.0544, 0.0514, 0.1177], ["Y", 0.0173, 0.4492, 0.334], ["N", 0.0789, 0.3559, 0.7015], ["O", 0.6229, 0.1657, 0.1215], ["O", 0.5113, 0.609, 0.8416], ["O", 0.1186, 0.5163, 0.4903], ["Y", 0.958, 0.6721, 0.8354], ["In", 0.2235, 0.407, 0.6083], ["O", 0.6999, 0.5364, 0.0046], ["O", 0.2696, 0.2523, 0.5139], ["O", 0.1631, 0.8051, 0.1282], ["O", 0.8037, 0.0862, 0.9479], ["Y", 0.8199, 0.8623, 0.3234], ["O", 0.1609, 0.5505, 0.254], ["In", 0.7099, 0.0044, 0.0811], ["Y", 0.2062, 0.1059, 0.0129], ["O", 0.4649, 0.8909, 0.9087], ["O", 0.848, 0.8794, 0.1323], ["Y", 0.0418, 0.7265, 0.5087], ["O", 0.2988, 0.4107, 0.8029], ["N", 0.7537, 0.9118, 0.6684], ["O", 0.9427, 0.6361, 0.6453], ["Y", 0.5829, 0.7897, 0.8184], ["Y", 0.6938, 0.3963, 0.5296], ["O", 0.1873, 0.0802, 0.3338], ["O", 0.6125, 0.5349, 0.3749], ["In", 0.8278, 0.946, 0.8345], ["O", 0.2623, 0.254, 0.1149], ["Y", 0.377, 0.0059, 0.79], ["O", 0.5543, 0.0615, 0.4415], ["O", 0.6978, 0.8755, 0.9497], ["O", 0.3621, 0.4252, 0.3729], ["O", 0.9402, 0.6621, 0.0326], ["O", 0.8886, 0.1168, 0.7348], ["In", 0.6101, 0.9484, 0.5632], ["In", 0.0552, 0.1784, 0.7213], ["Y", 0.1503, 0.6136, 0.0739], ["In", 0.3475, 0.8006, 0.5541], ["O", 0.8183, 0.0366, 0.4224], ["In", 0.0109, 0.8792, 0.0616], ["O", 0.0785, 0.4407, 0.0404], ["Y", 0.7715, 0.721, 0.5984], ["O", 0.0195, 0.8731, 0.6213], ["O", 0.6242, 0.3202, 0.8683], ["O", 0.1324, 0.5992, 0.8653], ["Y", 0.3063, 0.6143, 0.8057], ["In", 0.902, 0.4787, 0.0315], ["O", 0.3171, 0.5635, 0.6114], ["Y", 0.7497, 0.7198, 0.0564], ["N", 0.9848, 0.8677, 0.8807], ["O", 0.4327, 0.6757, 0.4464]]}, "run_times": ["r²SCAN and HSE06 on the channel's crystal in our DFT code (4 atoms): 11 s on 16 vCPUs (Intel Xeon).", "melt, quench and vibrations of the glass with PET-MAD, 6 runs (107 atoms): 1,765 to 1,894 s each on 4 vCPUs (AMD EPYC).", "r²SCAN relaxation of the glass in our DFT code, 6 runs (107 atoms): 150 to 512 s each on 16 vCPUs (AMD EPYC, Intel Xeon).", "levels of the glass in our DFT code, once with HSE06 and twice with dielectric-dependent PBE0, 6 runs (107 atoms): 291 to 744 s each on 16 vCPUs (AMD EPYC, Intel Xeon).", "melt and quench of the insulator on the channel with PET-MAD, 10 runs (293 atoms): 664 to 1,502 s each on 16 vCPUs (AMD EPYC, Intel Xeon).", "r²SCAN relaxation of the stack in our DFT code, 10 runs (383 atoms): 499 to 1,535 s each on 16 vCPUs (Intel Xeon)."]}